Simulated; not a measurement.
{"fragment": "HN(CH3)2", "formula": "C2H7N", "face": "D0₂₃-ZrAl₃(110)", "about": "Part of a network of reactions for the thermal atomic layer deposition of ZrAl3 on itself. The slab was cut from the crystal at rev-vdW-DF2's lattice (a = 4.007, c = 17.296 Å), and is 8.6 Å thick, with its lowest 57% of atoms held and Al outermost. In rev-vdW-DF2 it had the lowest surface energy of 26 endings of 5 low-index faces that aren't polar, each in its smallest cell, at chemical potentials midway between those of the film's equilibria with its two neighbouring solids. In rev-vdW-DF2's tests of this slab with Cl, CO and an adatom, a finer k-mesh than the energies' moved an energy of adsorption by up to 0.03 eV (1.9%), a wider cell (where the site was the same) by 0.01 eV (0.7%), and more held layers by 0.05 eV (3.6%), where the percentages are of those energies' mean size. The film is taken to be this form of the crystal, though it may grow in another, or be amorphous.", "method": "Plane-wave PAW DFT. rev-vdW-DF2 made the structures and vibrations, from starts that learned potentials proposed, and r²SCAN+rVV10, optB88-vdW and RPBE are single points on those structures. optB88-vdW is close kin to rev-vdW-DF2, so their agreement shows little, and RPBE has no dispersion, so it binds large fragments too weakly. A star marks what is adsorbed. Each fragment is alone in its cell on a clean face, where a film that grows is crowded and rough. Energies are electronic, with no zero-point energy unless they say so. The slab is Al66Zr18, with its lowest 48 atoms held, in a cell of 1.47 nm² by 25 Å, with a dipole correction. Its k-mesh is 2×2 shifted for structures and 3×3 shifted for energies, which are extrapolated from a Gaussian smearing of 0.2 eV. Each energy had a search for lower electronic states. rev-vdW-DF2's also tested for a magnet, and the other methods have spin only where it found one. Free molecules and solids were relaxed in rev-vdW-DF2 too, in cells and meshes of their own, and each method has one cutoff for them and the slab. Atoms count as bonded within 1.22 times the sum of their covalent radii plus 0.1 Å, and hollows of different stacking aren't told apart. Wavenumbers are with the slab held still, so by the reduced mass the stretch of a bond to one of its atoms is too low, by up to about half where that atom is much the lighter.", "search": "The learned potential PET-MAD relaxed 112 starts, which were made by docking it at random sites. It then tried 64 changes to the lowest. Another learned potential relaxed 144 more starts. DFT relaxed 5 of the proposed structures.", "known_errors": ["Against 9 binding energies of H, O and small molecules on Ru, Rh and Ir, derived from measurements, the mean absolute error was 0.33 eV (29% of the mean size) in rev-vdW-DF2, 0.49 (43%) in r²SCAN+rVV10, 0.33 (29%) in optB88-vdW and 0.29 (25%) in RPBE. In rev-vdW-DF2, all of them were too strong. RPBE's error is mostly that of NH₃ and two alkanes, which it binds too weakly or not at all. In rev-vdW-DF2, 7 differences between them of over 0.2 eV (0.61 on average) were 25% off, and 100% had the right sign. So rev-vdW-DF2 missed our pass mark (0.2 eV and 25%, with differences under 50% off and 85% right in sign). Trends between faces are barely tested. No measured case had a halogen, a precursor or a large ligand, or was on Mo or a compound.", "A random 75 early fragments were searched again, about three times as hard and from another seed. In rev-vdW-DF2 that found a state over 0.1 eV lower (3% of a mean formation energy) in 6 of them, by at most 0.8 eV. The larger ones among them had had about 50 to 65 starts on PET-MAD, where later ones have 112."], "adsorption_energy_eV": {"reaction": "HN(CH3)2(g) → HN(CH3)2*", "rev-vdW-DF2": -1.24, "r²SCAN+rVV10": -1.35, "optB88-vdW": -1.27, "RPBE": -0.62, "range": "0.73 eV, 65% of their mean size (0.11 eV without RPBE)", "signs": "agree"}, "formation_energy_eV": {"reaction": "2 CH4(g) + NH3(g) → HN(CH3)2* + 2 H2(g)", "rev-vdW-DF2": 0.65, "r²SCAN+rVV10": 0.76, "optB88-vdW": 0.61, "RPBE": 1.57, "range": "0.96 eV, 107% of their mean size (0.15 eV without RPBE)", "signs": "agree"}, "desorption": {"about": "Whole, by detailed balance with an ideal gas, assuming that every collision sticks with no barrier, on 15 sites a nm². It may react sooner. The adsorbate's atoms vibrate harmonically on a rigid slab, with imaginary modes and those under 50 cm⁻¹ raised to that, which understates the entropy of what is loosely bound.", "°C": [200, 300, 400], "rev-vdW-DF2_zero_point_change_on_adsorbing_eV": 0.07, "free_energy_of_adsorption_at_10_Pa_eV": {"rev-vdW-DF2": [0.04, 0.29, 0.53], "r²SCAN+rVV10": [-0.07, 0.18, 0.42], "optB88-vdW": [0.0, 0.25, 0.5], "RPBE": [0.66, 0.9, 1.15]}, "log10_rate_constant_per_s": {"rev-vdW-DF2": [4.5, 6.5, 8.0], "r²SCAN+rVV10": [3.3, 5.6, 7.2], "optB88-vdW": [4.1, 6.3, 7.7], "RPBE": [11.1, 12.0, 12.6], "range": [7.8, 6.4, 5.4], "range_without_RPBE": [1.2, 0.9, 0.8]}}, "in_rev-vdW-DF2": {"bonded": "N to 1 Al", "bonds_to_the_slab_Å": {"N5–Al(s)": [2.09]}, "own_bonds_Å": {"C1–N5": 1.48, "N5–C7": 1.48}, "bader_charge_e": -0.1, "bader_charges_e": {"C1": 0.29, "N5": -1.16, "C7": 0.29}, "work_function_eV": {"clean": 4.21, "with_it": 3.46}, "largest_move_of_a_slab_atom_Å": 0.1, "wavenumbers_cm-1": "41 57 72 177 199 227 236 370 414 866 971 992 1038 1097 1193 1224 1381 1388 1409 1427 1440 1445 1448 2929 2932 3002 3004 3025 3026 3288", "poses_and_their_eV_above_it_on_the_structures_mesh": [["N to 1 Al", 0.0], ["N to 1 Al", 0.03]], "structure_Å": "C1 0.00 0.00 2.78; H2 0.24 -0.99 2.37; H3 -0.08 -0.06 3.88; H4 0.81 0.70 2.52; N5 -1.27 0.48 2.18; H6 -2.00 -0.22 2.36; C7 -1.71 1.76 2.78; H8 -2.69 2.04 2.35; H9 -1.79 1.68 3.87; H10 -0.98 2.55 2.52; Al(s) -1.24 0.49 0.10"}, "run_times": ["a search for a fragment's poses with the learned potential PET-MAD (94 atoms): 465 s on 16 vCPUs (Intel Xeon).", "relaxations with a learned potential, and not DFT (94 atoms): 23 s on one shared H100.", "rev-vdW-DF2 relaxation of a slab, 6 runs (84 to 94 atoms): 34 to 252 s each on 16 vCPUs (AMD EPYC, Intel Xeon).", "rev-vdW-DF2 single point on a slab, with a search for lower electronic states, 3 runs (84 to 94 atoms): 63 to 272 s each on 16 vCPUs (AMD EPYC, Intel Xeon).", "r²SCAN+rVV10 single point on a slab, with a search for lower electronic states, 2 runs (84 to 94 atoms): 99 to 299 s each on 16 vCPUs (AMD EPYC, Intel Xeon).", "optB88-vdW single point on a slab, with a search for lower electronic states, 2 runs (84 to 94 atoms): 43 to 56 s each on 16 vCPUs (AMD EPYC).", "RPBE single point on a slab, with a search for lower electronic states, 2 runs (84 to 94 atoms): 31 to 118 s each on 16 vCPUs (AMD EPYC, Intel Xeon).", "rev-vdW-DF2 force constants of an adsorbate by finite differences in the DFT code, 2 runs (94 atoms): 579 to 965 s each on 16 vCPUs (Intel Xeon)."]}